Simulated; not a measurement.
{"reaction": "Ir(iPr-amd)(CO)2 + NH3 → Ir(NH2)(CO)2 + HiPr-amd", "what": "Exchange of iPr-amd in dicarbonyl(N,N'-diisopropylacetamidinato)iridium with NH3, in the gas", "ligands": {"iPr-amd": "N,N'-diisopropylacetamidinato", "CO": "carbonyl", "NH2": "amido"}, "about": "Each species is calculated as one uncharged molecule in vacuum, in its lowest form found, whatever its form in a real solid, liquid or vapour. Molecules are chosen to fill series, and some have never been made.", "series": ["Exchange of X in Ir(CO)2X with NH3, in the gas"], "method": {"program": "The DFT code, in Gaussian basis sets, with all electrons and scalar relativity (X2C).", "structures": "Shapes, conformers and spins were searched with the learned potential OrbMol-v2. The lowest few of each spin were then relaxed in PBE0-D3(BJ), which also gave the harmonic vibrations. That used x2c-TZVPPall on C and H, and the energies' basis on other atoms.", "energies": "Single points on those structures, each with a search for lower electronic states, in x2c-TZVPPall (quadruple zeta from K on) with added diffuse functions, and with no counterpoise correction. Open shells are unrestricted, and so is a singlet where that lowers it. Each species has the spin that is lowest in ωB97M-V, which is the main method. ωB97M(2) is a double hybrid. Its second-order term can fail badly for a partly filled d shell, above all in the first row.", "CCSD(T)": "On restricted Hartree–Fock orbitals, in x2c-TZVPPall, plus MP2's change on going to x2c-QZVPPall with added diffuse functions. Hf to Hg instead have cc-pwCVTZ-PP and cc-pwCVQZ-PP, with core potentials. The valence is correlated, with any shells just under it, and the rest is frozen. It isn't extrapolated to a complete basis.", "thermal_terms": "An ideal gas at 1 bar, of rigid rotors with PBE0-D3(BJ)'s unscaled harmonic vibrations. The entropy of modes under about 100 cm⁻¹ is damped by Grimme's formula. Only one conformer counts, so entropies and free energies of floppy molecules are rough. All the methods share these terms, and the spin–orbit shift.", "charges_and_bond_orders": "Intrinsic charges and spin populations come from the DFT code's own form of intrinsic atomic orbitals, and bond orders are Wiberg–Mayer indices in similar orbitals.", "spin_orbit_coupling": "Its shift is that of self-consistent two-component PBE0, in a triple-zeta basis with spin–orbit core potentials on heavy atoms. A light degenerate radical has its first-order lowering instead, and a free F, Cl or Br atom has its hydride's shift plus that lowering (an atom's from the DFT code's built-in PBE atom)."}, "check_against_measurements": "This reaction counts as unchecked, as the check had too few cases like it. On 30 measured exchange enthalpies (nearly all the mean, per ligand, of replacing all of a centre's halides, methyls or hydrides with HF or water), ωB97M-V is off by a mean of 5 kJ/mol (11%), and passes the marks that were set beforehand.", "check_of_the_search": "Of 139 random reactions that were searched again, with 2.5 times the effort and other random starts, 0 of 263 species and 2 of 32 saddles came out over 4 kJ/mol lower. The largest fall in a barrier was 41 kJ/mol (13%). The reaction enthalpies moved by a mean of 0.1 kJ/mol (0.04%). That leaves out 1 whose repeat hadn't ended.", "products_less_reactants": {"enthalpy_at_298_K_kJ_per_mol": {"ωB97M-V": 132.9, "PBE0-D3(BJ)": 128.3, "r²SCAN-D4": 122.6, "ωB97M(2)": 146.8, "CCSD(T)": 140.6}, "agreement": "The 5 values agree on its sign. They span 24 kJ/mol, or 18% of ωB97M-V's.", "its_parts_kJ_per_mol": {"ωB97M-V electronic energy": 133.1, "spin–orbit shift": 0.0, "PBE0-D3(BJ) zero-point energy": 4.5, "heating to 298 K": -4.7}, "PBE0-D3(BJ)_entropy_at_298_K_J_per_mol_K": 41, "ωB97M-V_Gibbs_energy_at_1_bar_kJ_per_mol": {"298 K": 121, "500 K": 110, "700 K": 98}, "D3(BJ)_dispersion's_part_of_PBE0's_value_kJ_per_mol": 18.9}, "barrier": {"path": "One step, in the reactant's spin, in which one molecule of the co-reactant binds to the centre, and passes a hydrogen to the leaving ligand's donor atom. No other mechanism was searched, and one may be faster. Any complex of the two reactants isn't calculated here. Where a Lewis acid meets a base such as NH3 or H2O, the barrier from their complex can be higher by 100 kJ/mol or more.", "search": "It's the lowest found in 32 tries with the learned potential OrbMol-v2, refined in PBE0-D3(BJ). Only the potential's own saddle, which lies close by, was followed downhill to both sides.", "check_against_measurements": "This kind of step is unchecked, as the check had no such case. A check on 9 measured activation energies (of β-hydride elimination from alkyls of B, Al and Ga, and of the decay of SiH4, Si2H6 and GeH4) missed its marks, as only 5 gave a saddle in PBE0. With ωB97M-V added for such saddles, 9 of the same cases give one, and ωB97M-V is off by a mean of 10 kJ/mol (6.3%), and most on Si2H6, whose saddle lies under its products. Its changes between like molecules are 83% off, and too few are clear for a verdict.", "notes": ["In enthalpy the saddle lies below the separate products, so parting those takes more than this barrier."], "from_the_separate_reactants_to_the_saddle_without_tunnelling": {"enthalpy_at_298_K_kJ_per_mol": {"ωB97M-V": 9.9, "PBE0-D3(BJ)": 1.0, "r²SCAN-D4": -3.1, "ωB97M(2)": 10.6, "CCSD(T)": 10.2}, "agreement": "The 5 values leave its sign open, as at least one is within 4 kJ/mol of zero. They span 14 kJ/mol, or 139% of ωB97M-V's.", "its_parts_kJ_per_mol": {"ωB97M-V electronic energy": 15.2, "spin–orbit shift": -0.1, "PBE0-D3(BJ) zero-point energy": 1.8, "heating to 298 K": -6.9}, "PBE0-D3(BJ)_entropy_at_298_K_J_per_mol_K": -173, "ωB97M-V_Gibbs_energy_at_1_bar_kJ_per_mol": {"298 K": 61, "500 K": 95, "700 K": 129}, "D3(BJ)_dispersion's_part_of_PBE0's_value_kJ_per_mol": -12.1}, "saddle_in_PBE0-D3(BJ)": {"imaginary_wavenumber_cm⁻¹": 1087, "breaking": [{"bond": "N–H", "length_Å": 1.261, "order": 0.47}, {"bond": "Ir–N", "length_Å": 3.16, "order": 0.0}], "forming": [{"bond": "N–H", "length_Å": 1.299, "order": 0.41}, {"bond": "Ir–N", "length_Å": 2.087, "order": 0.43}], "moving_hydrogen's_intrinsic_charge_e": 0.29, "centre's_intrinsic_charge_e": 0.49, "atoms_Å": "Ir 0.000 0.000 0.000; C -0.221 -4.832 -1.639; C -0.820 -4.445 -0.296; C -2.342 -4.438 -0.368; N -0.311 -3.144 0.071; C -0.178 -2.715 1.303; C -0.420 -3.644 2.465; N 0.197 -1.450 1.517; C 0.706 -1.081 2.837; C -0.336 -0.410 3.723; C 1.942 -0.206 2.700; H -0.510 -4.109 -2.406; H -0.574 -5.816 -1.951; H 0.869 -4.857 -1.589; H -0.507 -5.206 0.431; H -2.727 -5.418 -0.658; H -2.785 -4.166 0.592; H -2.674 -3.703 -1.104; H -0.753 -3.111 3.351; H -1.177 -4.381 2.210; H 0.494 -4.188 2.718; H 1.032 -1.994 3.343; H 0.043 -0.317 4.743; H -0.575 0.592 3.371; H -1.265 -0.983 3.754; H 1.700 0.723 2.179; H 2.344 0.044 3.684; H 2.720 -0.718 2.130; C -0.053 1.199 -1.389; O -0.058 1.934 -2.267; C -1.092 1.128 0.964; O -1.812 1.850 1.486; N 1.052 -1.397 -1.138; H 0.355 -2.364 -0.726; H 1.074 -1.246 -2.137; H 2.008 -1.513 -0.824"}}, "rates": {"method": "Transition-state theory for this one path, with no tunnelling or recrossing, for a free precursor molecule in 100 Pa of the co-reactant. It's capped where the step or its reverse would outrun the collisions of hard spheres 5 Å across. Where the two bind by over about 90 kJ/mol, most of the precursor can be held as their complex, and reacts more slowly than this. It's the forward rate alone, in the high-pressure limit, so a small molecule at a reactor's pressure can be far slower, and a surface far faster. The rates aren't checked against measurements, and an error of 10 kJ/mol changes one 8-fold at 300 °C. The methods share their entropies, whose error can be tenfold too, and isn't in the spread.", "200 °C": {"log10_of_the_rate_per_s": {"ωB97M-V": -5.7, "PBE0-D3(BJ)": -5.2, "r²SCAN-D4": -4.5, "ωB97M(2)": -7.2, "CCSD(T)": -6.5}, "spread_across_methods_in_powers_of_ten": 2.7, "in_ωB97M-V": {"set_by": "the products' parting", "ΔH_kJ_per_mol": 132, "log10_of_the_prefactor_of_exp(−ΔH/RT)_per_s": 8.9}}, "300 °C": {"log10_of_the_rate_per_s": {"ωB97M-V": -3.1, "PBE0-D3(BJ)": -2.6, "r²SCAN-D4": -2.1, "ωB97M(2)": -4.3, "CCSD(T)": -3.8}, "spread_across_methods_in_powers_of_ten": 2.2, "in_ωB97M-V": {"set_by": "the products' parting", "ΔH_kJ_per_mol": 132, "log10_of_the_prefactor_of_exp(−ΔH/RT)_per_s": 9.0}}, "400 °C": {"log10_of_the_rate_per_s": {"ωB97M-V": -1.2, "PBE0-D3(BJ)": -0.8, "r²SCAN-D4": -0.4, "ωB97M(2)": -2.3, "CCSD(T)": -1.8}, "spread_across_methods_in_powers_of_ten": 1.9, "in_ωB97M-V": {"set_by": "the products' parting", "ΔH_kJ_per_mol": 132, "log10_of_the_prefactor_of_exp(−ΔH/RT)_per_s": 9.0}}}, "species": [{"species": "Ir(iPr-amd)(CO)2", "name": "dicarbonyl(N,N'-diisopropylacetamidinato)iridium", "formula": "C10H17IrN2O2", "spin": "singlet", "spins_tried": ["singlet", "triplet"], "starts_relaxed": {"by the learned potential": 38, "by DFT, until clearly higher": 3}, "in_PBE0-D3(BJ)": {"bonds_to_the_centre": [{"ligand": "iPr-amd", "count": 1, "binds": "by 2 of its 2 possible donor atoms", "distances_Å": {"Ir–N": [2.07, 2.076]}, "sum_of_those_bonds'_orders": 0.81, "ligand's_intrinsic_charge_e": -0.3}, {"ligand": "CO", "count": 2, "distances_Å": {"Ir–C": 1.84}, "bond_order": 1.14, "relaxed_force_constant_N_per_m": 437, "ligand's_intrinsic_charge_e": -0.09}], "angles_degrees": {"C–Ir–C": [90], "C–Ir–N": [104, 166], "N–Ir–N": [63]}, "centre's_charge_e": {"intrinsic": 0.49, "Bader": 0.75}, "dipole_moment_D": 5.12, "highest_filled_level_eV": -5.89, "orbital_gap_eV": 4.55, "zero_point_energy_kJ_per_mol": 688.9, "entropy_at_298_K_J_per_mol_K": 584, "strongest_harmonic_infrared_bands_[cm⁻¹,km/mol]": [[1564, 306], [1587, 133], [2075, 1098], [2144, 750], [3134, 102]], "atoms_Å": "Ir 0.000 0.000 0.000; C 0.669 -3.340 -1.664; C -0.318 -3.233 -0.510; C -1.753 -3.225 -1.010; N -0.062 -2.051 0.273; C 0.542 -2.008 1.452; C 0.959 -3.210 2.229; N 0.709 -0.744 1.804; C 1.361 -0.228 2.980; C 0.467 0.795 3.663; C 2.715 0.370 2.623; H 0.578 -2.470 -2.318; H 0.479 -4.236 -2.260; H 1.697 -3.377 -1.298; H -0.188 -4.110 0.135; H -1.967 -4.125 -1.589; H -2.454 -3.169 -0.177; H -1.926 -2.360 -1.654; H 1.380 -2.942 3.193; H 0.103 -3.867 2.393; H 1.706 -3.777 1.670; H 1.525 -1.052 3.682; H 0.942 1.181 4.566; H 0.273 1.638 2.996; H -0.493 0.352 3.933; H 2.590 1.185 1.906; H 3.210 0.769 3.510; H 3.364 -0.380 2.168; C -0.691 0.239 -1.688; O -1.120 0.360 -2.743; C 0.242 1.818 0.148; O 0.410 2.945 0.262"}}, {"species": "NH3", "name": "ammonia", "formula": "H3N", "smiles": "N", "spin": "singlet"}, {"species": "Ir(NH2)(CO)2", "name": "amidodicarbonyliridium", "formula": "C2H2IrNO2", "spin": "singlet", "spins_tried": ["singlet", "triplet"], "starts_relaxed": {"by the learned potential": 30, "by DFT, until clearly higher": 12}, "in_PBE0-D3(BJ)": {"bonds_to_the_centre": [{"ligand": "NH2", "count": 1, "distances_Å": {"Ir–N": 1.896}, "bond_order": 0.81, "relaxed_force_constant_N_per_m": 430, "ligand's_intrinsic_charge_e": -0.35}, {"ligand": "CO", "count": 2, "distances_Å": {"Ir–C": 1.829}, "bond_order": 1.16, "relaxed_force_constant_N_per_m": 404, "ligand's_intrinsic_charge_e": -0.06}], "angles_degrees": {"C–Ir–C": [84], "C–Ir–N": [138]}, "centre's_charge_e": {"intrinsic": 0.47, "Bader": 0.66}, "dipole_moment_D": 2.55, "highest_filled_level_eV": -7.12, "orbital_gap_eV": 5.21, "zero_point_energy_kJ_per_mol": 114.7, "entropy_at_298_K_J_per_mol_K": 351, "strongest_harmonic_infrared_bands_[cm⁻¹,km/mol]": [[658, 82], [715, 78], [2090, 1157], [2158, 581], [3554, 42]], "atoms_Å": "Ir 0.000 0.000 0.000; N -1.667 0.369 0.824; H -2.567 0.290 0.371; H -1.784 0.672 1.781; C 1.274 0.904 -0.951; O 2.026 1.534 -1.539; C 1.114 -1.432 -0.229; O 1.758 -2.372 -0.331"}}, {"species": "HiPr-amd", "name": "N,N'-diisopropylacetamidine", "formula": "C8H18N2", "smiles": "CC(=NC(C)C)NC(C)C", "spin": "singlet"}], "run_times": ["search over shapes, conformers and spins, with the learned potential OrbMol-v2, 4 runs (4 to 32 atoms): 11 to 304 s each on 4 vCPUs (AMD EPYC).", "PBE0-D3(BJ) relaxations and vibrations, in the DFT code, 2 runs (28 to 32 atoms): 95 to 1,221 s each on 16 vCPUs (AMD EPYC).", "single points in four functionals, with PBE0's charges and bond orders, in the DFT code, 3 runs (28 to 36 atoms): 60 to 371 s each on 16 vCPUs (AMD EPYC).", "PBE0-D3(BJ) relaxations and vibrations, in the DFT code, 2 runs (4 to 8 atoms): 7 to 2,965 s each on 4 vCPUs (AMD EPYC).", "single points in four functionals, with PBE0's charges and bond orders, in the DFT code, 2 runs (4 to 8 atoms): 15 to 130 s each on 4 vCPUs (AMD EPYC).", "PBE0 single points without and with spin–orbit coupling, in the DFT code, 2 runs (32 to 36 atoms): 28 to 32 s each on 16 vCPUs (AMD EPYC).", "CCSD(T) in a triple-zeta basis, and MP2 in a quadruple-zeta one, in the DFT code, 3 runs (28 to 36 atoms): 29 to 124 s each on one H200.", "PBE0 single points without and with spin–orbit coupling, in the DFT code, 2 runs (4 to 8 atoms): 3 to 9 s each on 4 vCPUs (AMD EPYC).", "CCSD(T) in a triple-zeta basis, and MP2 in a quadruple-zeta one, in the DFT code (4 atoms): 3 s on 4 vCPUs (AMD EPYC).", "CCSD(T) in a triple-zeta basis, and MP2 in a quadruple-zeta one, in the DFT code (8 atoms): 55 s on 16 vCPUs (AMD EPYC).", "PBE0 single points without and with spin–orbit coupling, in the DFT code (28 atoms): 14 s on 8 vCPUs (AMD EPYC).", "search for the saddle point, with the learned potential OrbMol-v2 (36 atoms): 1,152 s on 4 vCPUs (AMD EPYC).", "PBE0-D3(BJ) saddle search and vibrations, in the DFT code (36 atoms): 642 s on 16 vCPUs (AMD EPYC)."]}